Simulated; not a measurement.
{"formula": "La3Ni2PtSn3", "space_group": "P-62m", "property": "Mössbauer parameters", "of": {"nucleus": "119Sn"}, "method": {"name": "r²SCAN", "program": "dft", "known_error": "In our tests its isomer shifts missed 27 measured ones by 0.12 mm/s on average, and its splittings were typically a quarter off, and too large for tin(II)."}, "notes": ["The parameters are for atoms at rest. Velocities are for the γ ray of 23.87 keV. The splitting has the sign of eQVzz, for the excited level's tabulated quadrupole moment Q of −132 mb (Stone, IAEA, INDC(NDS)-0833, 2021).", "The isomer shift is against CaSnO₃ or SnO₂, from the density at the nucleus by a straight line that is fitted to the measured shifts of 27 sites. How well it ranks similar crystals hasn't been tested.", "Spin–orbit coupling is left out, which can move the gradients at and beside Pt and Sn. In our tests it moved some heavy elements' by next to nothing, and Bi's in Bi₂Se₃ by over half."], "structure": {"cell": {"a": 7.514, "c": 4.196}, "sites": [["La", "3f", 0.4173, 0, 0], ["Ni", "2d", "1/3", "2/3", 0.5], ["Pt", "1a", 0, 0, 0], ["Sn", "3g", 0.7462, 0, 0.5]], "relaxed_in": "r²SCAN", "starting_structure": "a calculated one from the Open Quantum Materials Database"}, "values": {"sites": {"Sn": {"isomer_shift_mm_per_s": 1.8, "quadrupole_splitting_mm_per_s": -0.76, "Vzz_1e21_V_per_m2": 8.72, "asymmetry": 0.55, "Vzz_axis": "at right angles to c"}}}, "ground_state": {"method": "r²SCAN", "program": "dft", "energy_above_hull_meV_per_atom": 55, "magnetic_order": "none"}, "notes_on_the_results": {"notes": ["By Löwdin's projections, Sn's valence shell holds 1.37 s and 2.92 p electrons, of which the p orbital along the axis of Vzz holds 0.89 electrons, and the two across it 1.01 each on average. These counts move charge from anions to cations, so they compare only between sites with like neighbours, and to about 0.03 electron. In our tests an imbalance of under 0.2 electron followed the gradient poorly. In a few test crystals an s electron was worth about +3.6 mm/s of shift, and a p electron −0.4."]}, "run_times": {"this_property": ["r²SCAN single point with electric field gradients (9 atoms, 2,420 k-points): 26 s on 16 vCPUs (AMD EPYC).", "r²SCAN single point with electric field gradients (9 atoms, 1,215 k-points): 51 s on 4 vCPUs (AMD EPYC).", "r²SCAN single point (9 atoms, 588 k-points): 46 s on 4 vCPUs (AMD EPYC).", "Together these used 13 vCPU-minutes."]}}